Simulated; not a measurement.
{"formula": "SrRu2Sn3", "space_group": "Cmcm", "property": "optical response and colour of a metal", "method": {"name": "r²SCAN", "program": "dft", "known_error": "In our tests on 21 metals, its reflectance near 633 nm missed the measured one by 4 percentage points in the median, but by 19 to 28 in copper, TiN and AuAl₂, and in an earlier test by 38 in VN."}, "notes": ["The spectrum is that of independent particles, without local fields or spin–orbit coupling. The free electrons' damping isn't calculated, but taken as 0.1 eV. The transitions between bands are smeared by 0.1 eV, and their lifetimes, which would smooth peaks and dips, are left out.", "A reflectance is a flat surface's at normal incidence, and the colour is that of its mirror reflection in daylight. They and ε are means over polarisations. The film is free-standing and has that mean ε, and the sunlight is AM1.5G. The sphere is far smaller than the wavelength, and a value for a range is a mean over photon energy.", "The lowest plasmon is taken as the first energy at which ε₁ rises through zero with an ε₂ under 2, or under 5 if that zero is sharp. The strongest peak of energy loss can lie far higher. Over 8 eV ε₁ often grazes zero, so the plasmon can be many eV wide, and another zero could have counted. Its energy hasn't been tested against measurement."], "values": {"unscreened_plasma_energy_of_free_electrons_eV": 3.56, "least_unscreened_plasma_energy_over_polarisations_eV": 3.18, "polarisation_of_plasmon_and_onset": "along b", "lowest_plasmon_eV": 14.46, "interband_onset_eV": null, "reflectance_percent": {"450 nm": 41, "550 nm": 40, "633 nm": 45, "650 nm": 46}, "permittivity_at_633_nm": {"ε1": -0.15, "ε2": 11}, "interband_ε2": {"0.5 eV": 51, "0.75 eV": 40, "1 eV": 25, "1.25 eV": 18, "1.5 eV": 16, "2 eV": 11, "3 eV": 9.3, "5 eV": 11}, "plasmonic_quality_−ε1/ε2_at_633_nm": 0.01, "colour_CIELAB": {"L*": 70, "a*": 5, "b*": 1, "C*": 5}, "sunlight_absorbed_by_an_opaque_piece_percent": 49, "daylight_through_a_10_nm_film_percent": 40, "width_of_hyperbolic_range_eV": 0.0, "absorption_of_a_small_sphere_in_water_um2_per_um3": {"400 to 700 nm": 19, "700 to 1350 nm": 7.9}, "mean_interband_ε2_from_800_to_2500_nm": 28}, "structure": {"cell": {"a": 10.535, "b": 8.414, "c": 6.048}, "sites": [["Sr", "4c", 0, 0.1353, 0.25], ["Ru", "8e", 0.2948, 0, 0], ["Sn", "4c", 0, 0.5178, 0.25], ["Sn", "8g", 0.1835, 0.7823, 0.25]], "relaxed_in": "r²SCAN", "starting_structure": "a calculated one from the Alexandria database"}, "ground_state": {"method": "r²SCAN", "program": "dft", "energy_above_hull_meV_per_atom": 97, "magnetic_order": "none"}, "notes_on_the_results": {"notes": ["The free electrons' plasma energy is 3.56 eV (3.2 along a, 4.0 along b and 3.5 along c). The plasmon is given for light polarised along b, where the crystal conducts best. That polarisation's ε₁ first rises through zero at 2.30 eV, but with an ε₂ of 9.2 that is too damped to count as a plasmon. The lowest zero that is sharp, or has little loss, is the plasmon at 14.46 eV.", "Up to 8 eV, the mean ε₂ of the transitions between bands has a local peak of 11 at 4.9 eV. For light polarised along b, the ε₂ of the transitions between bands is already over 1 at 0.3 eV, the lowest energy that is looked at, so no onset is given. A clear window, in which it stays under 1 just above the plasmon, is looked for only where the plasmon lies under 5 eV.", "At 633 nm, by axis, ε is 0.49 + 14i along a, −5.4 + 12i along b and 4.4 + 8.1i along c. Depending on the polarisation, it reflects 48% along a, 56% along b and 32% along c, a contrast of 24 points.", "The absorption of a small sphere of it in water has no strong, clear peak between 0.5 and 5 eV, but rises to 42 μm² per μm³ by 5 eV. The sphere's plasmon needs ε₁ near −3.5 and a small ε₂.", "From 1.23 eV to 2.29 eV, ε₁ is negative for one polarisation and positive for another, and that is the widest of several such stretches. But to count as hyperbolic it has to be larger in size than ε₂ in both, and no such range is 0.05 eV wide. Within that stretch it comes nearest at 1.93 eV, where ε is 0.49 + 14i along a, −5.8 + 12i along b and 4.1 + 8.2i along c."]}, "run_times": {"this_property": ["r²SCAN single point with independent-particle optics (12 atoms, 240 k-points, 120-point k-mesh for the optics, 192 bands, k·p interpolation between the k-points): 2.9 min on 4 vCPUs (Intel Xeon)."]}}